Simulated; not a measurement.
{"formula": "LiCe3S6", "space_group": "Cmc2_1", "property": "Bader charges", "method": {"name": "r²SCAN, with Bader's analysis of the density", "program": "our DFT code", "known_error": "In our tests on over 100 crystals, our DFT code's and VASP's mean charges of an element differed by 0.01 e in the median, and by about 0.3 e at most, in perchlorates, where our DFT code's match a calculation with all the electrons."}, "notes": ["Sites are numbered by element in the order of the structure's list, and are given only where an element's atoms differ by 0.05 e or more.", "A Bader charge is not an oxidation state: in a salt it's usually smaller, and in an alloy it also counts how the atoms share the space.", "Our own script averages the atoms' charges, and gives any maximum of the density on a bond between two like atoms of a non-metal or metalloid to those atoms.", "The remaining notes are on the crystal's structure and ground state.", "r²SCAN leaves the 4f electron of trivalent Ce at the Fermi level, which can make an insulator a metal. A partly filled 4f shell has several states in r²SCAN, and a calculation can end in one that is up to 0.1 eV per atom above the lowest.", "Beside the open 4f shell of trivalent Ce, Eu or Yb, the gap in r²SCAN usually opens at the 4f levels, and was 4 to 8 times too narrow in our tests on five oxides.", "r²SCAN can choose the wrong magnetic order, or give one to a crystal that really has none."], "caution": "The crystal's structure or ground state is in some doubt; see the notes after the results.", "values": {"mean_charges_e": {"Li": 0.89, "Ce": 1.97, "S": -1.13}, "charges_of_unlike_sites_e": {"S1": -1.24, "S2": -1.11, "S3": -1.09, "S4": -1.13}, "mean_basin_volumes_Å3": {"Li": 3.9, "Ce": 19.0, "S": 29.6}}, "structure": {"cell": {"a": 10.753, "b": 13.24, "c": 6.688}, "sites": [["Li", "4a", 0, 0.1909, 0], ["Ce", "4a", 0, 0.3914, 0.3789], ["Ce", "8b", 0.1799, 0.1048, 0.4681], ["S", "4a", 0, 0.0276, 0.183], ["S", "4a", 0, 0.2289, 0.6345], ["S", "8b", 0.1599, 0.4723, 0.6709], ["S", "8b", 0.1683, 0.2693, 0.1956]], "relaxed_in": "r²SCAN", "starting_structure": "a calculated one from the Alexandria database"}, "ground_state": {"method": "r²SCAN", "program": "our DFT code", "energy_above_hull_meV_per_atom": 26, "magnetic_order": "antiferromagnetic", "kind_of_order_is_decided_in_this_method": false}, "notes_on_the_results": {"notes": ["The remaining notes are on the crystal's structure and ground state.", "The magnetic order is undecided, since the lowest states are too close to rank with confidence."]}, "run_times": {"this_property": ["Our DFT code, r²SCAN single point with Bader charges (20 atoms, 90 k-points, spin-polarised): 1.8 min on 16 vCPUs (AMD EPYC)."]}}